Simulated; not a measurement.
{"title": "On W(110) with an adatom, one W atom takes 1 CO", "sort": "ligands on a metal's adatom", "process": "A model of a step in thermal atomic layer etching. Materials and reagents are varied systematically, so this pair needn't be a known or workable etch.", "surface": "W(110) with an adatom. The reacting atom is the added W. It starts with 4 W as neighbours.", "notation": "Each energy is that of its equation's right side less the left, so it's negative where energy is released. What isn't in square brackets is a gas.", "series": [{"series": "On metals with an adatom, a metal atom takes 1 CO", "what_changes": "the surface", "here": "W(110) with an adatom"}, {"series": "On a body-centred cubic metal's (110) face with an adatom, a metal atom takes 1 CO", "what_changes": "the metal", "here": "W"}, {"series": "On W(110) with an adatom, one W atom takes one CO after another", "what_changes": "their number", "here": 1}], "method": {"slab": "The slab was cut from the crystal at r²SCAN+rVV10's lattice, with 3 atomic layers, of which the lowest is held at the bulk's places. One further atom sits where the crystal would go on. For this record DFT relaxed all but the 25 held atoms of the slab's 76 (W₇₆), in a periodic cell of 15.81 by 13.69 Å at 55° (1.77 nm²) that is 25 Å high.", "dft": "Plane-wave PAW DFT in our DFT code, with a cutoff of 570 eV (around which the plane waves fade out), a 3×3 mesh of k-points centred on Γ, Gaussian smearing of 0.1 eV and a dipole correction. Each gas is one molecule in a box, at the same cutoff. Structures were converged on r²SCAN+rVV10's own forces, to 0.03 eV/Å unless a doubt says otherwise, by our optimiser, in which a learned potential only chooses the next point. Each energy is then a single point with a search for lower electronic states, magnetic ones included. The values in rev-vdW-DF2 and RPBE are such single points on r²SCAN+rVV10's structures, and not those methods' own minima or saddles. RPBE has no dispersion term, so can put a state that dispersion binds, as it does a large adsorbed molecule, far too high.", "search": "Each changed surface was searched with the potential PET-MAD-S 1.6, learned from r²SCAN without spin, with D3(BJ) added, in 144 relaxations from random starts, short hot dynamics and ligands placed anew. The lowest forms were then annealed and ranked again by a second learned potential, for further starts. Only forms in which every ligand is whole and bonded to the reacting atom, and no other metal atom has moved by over 1.6 Å, were counted. Each ligand also had to be no more than 0.3 Å further from the adatom than from the terrace. Molecules' shapes and spins were searched with the learned potential OrbMol-v2. DFT relaxed the lowest one or few of each, and its own lowest is given. A lower form may exist.", "crystal": "The bulk crystal is W in the space group Im-3m, relaxed in r²SCAN+rVV10, with a 21×21×21 mesh of k-points."}, "known_errors": ["This sort of step hasn't been checked against measurements on surfaces.", "A search with twice the effort and another seed led DFT to a form of one of the changed surfaces over 0.1 eV lower in 11 of 46 repeated cases (by up to 1.33 eV). Those repeats were made without any deeper search. On halides, slabs with 1.5 to 2.1 times the atoms changed 12 cases' energies by 0.076 eV on average (2.1% of their mean size), and by at most 0.22. VASP, on the same structures and where it found the same total moments, changed 26 cases' energies by 0.035 eV on average (1.3% of their mean size), and by at most 0.18. A finer k-mesh changed 24 cases' energies by 0.007 eV on average (0.2% of their mean size), and by at most 0.08.", "Molecules and crystals passed our check of the changes between like cases, against measured or tabulated enthalpies, which include the vibrations that these energies lack. r²SCAN+rVV10's mean errors, with their shares of the enthalpies' mean size, were 0.17 eV (5%) for 19 sublimations of halides, 0.10 eV (9%) for 13 gaseous dimers and adducts, 0.31 eV (33%) for 9 gas reactions that each exchange two to four F for Cl (half of it from InF₃ alone) and 0.33 eV (35%) for 4 reactions that form gaseous acetylacetonates. In the first two groups its values mostly lie above the enthalpies. On r²SCAN+rVV10's structures the four shares were 4, 8, 50 and 52% in HSE06-D3(BJ); 11, 10, 39 and 46% in rev-vdW-DF2; 43, 42, 41 and 53% in RPBE; 4, 5, 35 and 24% in ωB97M-V.", "No carbonyl was checked against measurements, and these methods may all bind CO far too strongly. The hybrids bind two CO to gaseous CoCl₂, NiCl₂ and CuCl 24 to 59% more weakly than r²SCAN+rVV10 does.", "Energies are electronic ones, extrapolated to no smearing, with no zero-point, thermal or entropy terms and no spin–orbit coupling. They hold for this slab and coverage, and the slab's size wasn't varied for this case.", "These are differences between minima. No barrier was calculated, nor any decomposition of the ligands, and each gas is the one written molecule, though some would condense or form larger ones."], "values": [{"quantity": "energy to take up the last ligand", "definition": "[the starting surface] + CO → [the surface with 1 CO on its W atom]", "eV": {"r²SCAN+rVV10": -2.4, "rev-vdW-DF2": -2.15, "RPBE": -1.57}, "agreement": "The 2 methods with dispersion agree on the sign, and span 0.25 eV, or 10% of r²SCAN+rVV10's value. RPBE, without dispersion, has the same sign as r²SCAN+rVV10."}, {"quantity": "energy for the atom to leave with its ligands", "definition": "[the surface with 1 CO on its W atom] → [the surface without its W atom] + W(CO)", "eV": {"r²SCAN+rVV10": 8.24, "rev-vdW-DF2": 8.27, "RPBE": 6.92}, "agreement": "The 2 methods with dispersion agree on the sign, and span 0.03 eV, or 0% of r²SCAN+rVV10's value. RPBE, without dispersion, has the same sign as r²SCAN+rVV10."}, {"quantity": "energy of the whole removal from this site", "definition": "[the starting surface] + CO → [the surface without its W atom] + W(CO)", "eV": {"r²SCAN+rVV10": 5.83, "rev-vdW-DF2": 6.11, "RPBE": 5.34}, "agreement": "The 2 methods with dispersion agree on the sign, and span 0.28 eV, or 5% of r²SCAN+rVV10's value. RPBE, without dispersion, has the same sign as r²SCAN+rVV10."}, {"quantity": "energy of the whole removal from the bulk crystal", "definition": "[one W atom's share of the bulk crystal] + CO → W(CO)", "eV": {"r²SCAN+rVV10": 7.02, "rev-vdW-DF2": 7.1, "RPBE": 6.28}, "agreement": "The 2 methods with dispersion agree on the sign, and span 0.08 eV, or 1% of r²SCAN+rVV10's value. RPBE, without dispersion, has the same sign as r²SCAN+rVV10."}], "notes": ["In the search for the surface with 1 CO on its W atom, the learned potential met a form 1.51 eV below its own lowest, in which a ligand broke up or bonded to another atom than a metal's, and which DFT didn't calculate. That form was passed over, so the state may be metastable.", "In the surface with 1 CO on its W atom one CO has a Bader charge of -1.2, so the surface has reduced it, and it's no longer a plain neutral donor.", "With 1 CO, a CO is bound side-on, by its O too."], "states": {"about": "All of these are r²SCAN+rVV10's, unless a key names another method. An atom's number is its place in the cell, and a bonded neighbour is any atom within about 1.3 times the sum of the covalent radii. Atoms' moments are Hirshfeld's. Where a molecule has no bound empty level, its LUMO is a state of its box. A d band's centre is taken from 10 eV below the Fermi level to 5 eV above. The dipole is the whole cell's, and is positive where its positive end is on top. Numbers differ from state to state. Positions are those of the reacting atom, its ligands and their bonded neighbours, or of the atoms around a vacancy, with the vacuum along +z.", "each": [{"state": "the starting surface", "formula": "W₇₆", "bonded_neighbours_Å": {"W76": "W63 2.44, W64 2.44, W59 2.77, W68 2.77"}, "bonds_that_tie_it_to_the_surface_Å": {"W76": [2.44, 2.44, 2.77, 2.77]}, "bader_charges_e": {"W76": -0.19}, "work_function_eV": 4.59, "d_band_centres_from_the_fermi_level_eV": {"W76": 0.05}, "dipole_e_Å": 0.34, "positions_Å": "W59 11.06 2.30 10.45; W63 9.45 4.47 10.34; W64 12.68 4.47 10.34; W68 11.06 6.64 10.45; W76 11.06 4.47 12.17"}, {"state": "the surface with 1 CO on its W atom", "formula": "W₇₆CO", "other_starts_relaxed_by_dft_lie_higher_by_eV": [0.04, 0.23, 0.79], "bonded_neighbours_Å": {"W76": "O78 2.09, C77 2.31, W63 2.44, W64 2.52, W59 2.76, W68 2.91"}, "bonds_that_tie_it_to_the_surface_Å": {"W76": [2.44, 2.52, 2.76, 2.91]}, "ligands'_bonds_to_metal_atoms_Å": ["CO: C77–W58 2.08, C77–W59 2.33, C77–W63 2.41, C77–W76 2.31, O78–W76 2.09"], "rise_from_its_starting_place_Å": 0.03, "bader_charges_e": {"W76": 0.35, "C77": -0.08, "sum over the ligands": -1.23}, "work_function_eV": 4.84, "d_band_centres_from_the_fermi_level_eV": {"W76": -0.02}, "dipole_e_Å": 0.1, "positions_Å": "W58 7.91 2.25 10.44; W59 11.11 2.25 10.39; W63 9.44 4.49 10.30; W64 12.68 4.46 10.37; W68 11.07 6.65 10.48; W76 10.96 4.31 12.21; C77 9.36 2.67 11.87; O78 9.72 2.89 13.10"}, {"state": "CO", "formula": "CO", "bader_charges_e": {"C1": 1.21}}, {"state": "the surface without its W atom", "formula": "W₇₅", "work_function_eV": 4.94, "dipole_e_Å": 0.0}, {"state": "W(CO)", "formula": "WCO", "other_starts_relaxed_by_dft_lie_higher_by_eV": [0.0, 0.0, 0.05, 0.05], "bonded_neighbours_Å": {"W1": "C2 1.89"}, "bader_charges_e": {"W1": 0.52, "C2": 0.64}, "moments_muB": {"molecule": 4.0, "W1": 3.88}, "homo_lumo_gap_eV": {"r²SCAN+rVV10": 0.79}, "positions_Å": "W1 9.37 7.39 7.70; C2 7.67 8.15 8.07; O3 6.62 8.61 8.30"}]}, "run_times": ["r²SCAN+rVV10 relaxation in our DFT code, with the learned potential PET-MAD choosing the steps, 5 runs (76 to 78 atoms): 525 to 2,012 s each on 32 vCPUs (AMD EPYC, Intel Xeon).", "r²SCAN+rVV10 single point in our DFT code, with a search for lower electronic states, 5 runs (76 to 78 atoms): 750 to 1,744 s each on 32 vCPUs (AMD EPYC, Intel Xeon).", "rev-vdW-DF2 single point in our DFT code, with a search for lower electronic states, 2 runs (75 to 76 atoms): 688 to 737 s each on 16 vCPUs (AMD EPYC 9755, Intel Xeon).", "RPBE single point in our DFT code, with a search for lower electronic states, 2 runs (75 to 76 atoms): 430 to 644 s each on 16 vCPUs (AMD EPYC, Intel Xeon 6975P-C).", "search for low forms with the learned potential PET-MAD and D3(BJ), 2 runs (75 to 78 atoms): 729 to 811 s each on 16 vCPUs (AMD EPYC).", "anneals by molecular dynamics, and relaxations with a learned potential, and not DFT, 2 runs (75 to 78 atoms): 106 to 152 s each on one shared H100.", "rev-vdW-DF2 single point in our DFT code, with a search for lower electronic states (78 atoms): 416 s on 32 vCPUs (Intel Xeon).", "RPBE single point in our DFT code, with a search for lower electronic states (78 atoms): 431 s on 32 vCPUs (Intel Xeon).", "search for a molecule's low forms with the learned potential OrbMol-v2, 2 runs (3 atoms): 7 to 47 s each on 8 vCPUs (AMD EPYC, Intel Xeon).", "r²SCAN+rVV10 relaxation of a molecule in our DFT code, with the learned potential OrbMol-v2 choosing the steps, 6 runs (2 to 3 atoms): 11 to 554 s each on 16 vCPUs (AMD EPYC, Intel Xeon).", "r²SCAN+rVV10 single point of a molecule in our DFT code, with a search for lower electronic states, 6 runs (2 to 3 atoms): 36 to 3,359 s each on 8 vCPUs (AMD EPYC).", "rev-vdW-DF2 single point of a molecule in our DFT code, with a search for lower electronic states, 2 runs (2 to 3 atoms): 18 to 348 s each on 8 vCPUs (AMD EPYC, AMD EPYC 9755).", "RPBE single point of a molecule in our DFT code, with a search for lower electronic states, 2 runs (2 to 3 atoms): 11 to 34 s each on 8 vCPUs (AMD EPYC).", "r²SCAN+rVV10 relaxation in our DFT code, with the learned potential PET-MAD choosing the steps (75 atoms): 253 s on 16 vCPUs (Intel Xeon).", "r²SCAN+rVV10 single point in our DFT code, with a search for lower electronic states (75 atoms): 1,150 s on 16 vCPUs (AMD EPYC).", "r²SCAN+rVV10 single point of the bulk crystal in our DFT code, with a search for lower electronic states (1 atoms): 7 s on 16 vCPUs (Intel Xeon 6975P-C).", "rev-vdW-DF2 single point of the bulk crystal in our DFT code, with a search for lower electronic states (1 atoms): 9 s on 16 vCPUs (Intel Xeon 6975P-C).", "RPBE single point of the bulk crystal in our DFT code, with a search for lower electronic states (1 atoms): 7 s on 16 vCPUs (Intel Xeon 6975P-C)."]}